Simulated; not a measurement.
{"formula": "Pd2SnGe", "space_group": "P2_1/m", "property": "optical response and colour of a metal", "method": {"name": "r²SCAN", "program": "dft", "known_error": "In our tests on 21 metals, its reflectance near 633 nm missed the measured one by 4 percentage points in the median, but by 19 to 28 in copper, TiN and AuAl₂, and in an earlier test by 38 in VN."}, "notes": ["The spectrum is that of independent particles, without local fields or spin–orbit coupling. The free electrons' damping isn't calculated, but taken as 0.1 eV. The transitions between bands are smeared by 0.1 eV, and their lifetimes, which would smooth peaks and dips, are left out.", "A reflectance is a flat surface's at normal incidence, and the colour is that of its mirror reflection in daylight. They and ε are means over polarisations. The film is free-standing and has that mean ε, and the sunlight is AM1.5G. The sphere is far smaller than the wavelength, and a value for a range is a mean over photon energy.", "The lowest plasmon is taken as the first energy at which ε₁ rises through zero with an ε₂ under 2, or under 5 if that zero is sharp. The strongest peak of energy loss can lie far higher. Over 8 eV ε₁ often grazes zero, so the plasmon can be many eV wide, and another zero could have counted. Its energy hasn't been tested against measurement."], "structure": {"cell": {"a": 5.958, "b": 3.739, "c": 6.428, "beta": 90.39}, "sites": [["Pd", "2e", 0.0032, 0.25, 0.2152], ["Pd", "2e", 0.4876, 0.25, 0.3221], ["Sn", "2e", 0.3042, 0.25, 0.9116], ["Ge", "2e", 0.8057, 0.25, 0.579]], "relaxed_in": "r²SCAN", "starting_structure": "a calculated one from the Open Quantum Materials Database"}, "values": {"unscreened_plasma_energy_of_free_electrons_eV": 5.09, "least_unscreened_plasma_energy_over_polarisations_eV": 4.55, "polarisation_of_plasmon_and_onset": "in the direction in which the crystal conducts best", "lowest_plasmon_eV": 15.96, "interband_onset_eV": null, "reflectance_percent": {"450 nm": 54, "550 nm": 58, "633 nm": 59, "650 nm": 59}, "permittivity_at_633_nm": {"ε1": -3.8, "ε2": 23}, "interband_ε2": {"0.5 eV": 52, "0.75 eV": 35, "1 eV": 31, "1.25 eV": 28, "1.5 eV": 26, "2 eV": 22, "3 eV": 14, "5 eV": 8.2}, "plasmonic_quality_−ε1/ε2_at_633_nm": 0.16, "colour_CIELAB": {"L*": 81, "a*": 0, "b*": 3, "C*": 3}, "sunlight_absorbed_by_an_opaque_piece_percent": 39, "daylight_through_a_10_nm_film_percent": 22, "width_of_hyperbolic_range_eV": 0.0, "absorption_of_a_small_sphere_in_water_um2_per_um3": {"400 to 700 nm": 15, "700 to 1350 nm": 5.0}, "mean_interband_ε2_from_800_to_2500_nm": 32}, "ground_state": {"method": "r²SCAN", "program": "dft", "energy_above_hull_meV_per_atom": 16, "magnetic_order": "none"}, "notes_on_the_results": {"notes": ["The free electrons' plasma energy is 5.09 eV (5.5 along b, 5.2 at 12° from a and 4.5 at 12° from c). The plasmon is given for light polarised in the direction in which the crystal conducts best. With the transitions between bands, the lowest plasmon lies at 15.96 eV, where that polarisation's ε₁ rises through zero and ε₂, with the free electrons' part, is 1.1.", "For light polarised in the direction in which the crystal conducts best, the ε₂ of the transitions between bands is already over 1 at 0.3 eV, the lowest energy that is looked at, so no onset is given. A clear window, in which it stays under 1 just above the plasmon, is looked for only where the plasmon lies under 5 eV.", "At 633 nm, by axis, ε is −11 + 24i along b, −3.4 + 23i perpendicular to the ab plane and 2.9 + 23i along a. Depending on the polarisation, the reflectance runs from 53 to 66%, a contrast of 13 points.", "The absorption of a small sphere of it in water has no strong, clear peak between 0.5 and 5 eV, but rises to 65 μm² per μm³ by 5 eV. The sphere's plasmon needs ε₁ near −3.5 and a small ε₂.", "From 1.09 eV to 2.80 eV, ε₁ is negative for one polarisation and positive for another. But to count as hyperbolic it has to be larger in size than ε₂ in both, and no such range is 0.05 eV wide. Within that stretch it comes nearest at 1.52 eV, where ε is −6.5 + 31i along b and 5.2 + 27i at 33° from c.", "The remaining notes are on the crystal's structure and ground state.", "Another structure of this formula, one from Alexandria in space group P2_1/c, lies 10 meV per atom below the crystal."]}, "run_times": {"this_property": ["r²SCAN single point with independent-particle optics (8 atoms, 400 k-points, 200-point k-mesh for the optics, 129 bands, k·p interpolation between the k-points): 2.9 min on 4 vCPUs (Intel Xeon)."]}}